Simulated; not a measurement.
{"formula": "PrNi2P2", "space_group": "I4/mmm", "property": "orbital make-up of the electronic states", "method": {"name": "r²SCAN, with Löwdin's projections of the states", "program": "our DFT code", "known_error": "In our tests on 61 crystals, our DFT code and VASP agreed within 0.05 eV on a centre and 1 point on a share nine times in ten, but another choice of orbitals often changes a share by 10 to 60% of itself, and typically moves a centre by 0.1 eV, or by 0.3 for an early metal's d and 0.7 for a metal's p."}, "notes": ["Our DFT code projects the states on free atoms' orbitals, made orthogonal by Löwdin's method, and our own script averages over energy, so counts and shares are approximate.", "A shell's centre is the mean energy of the middle 80% of its filled states, over all its element's atoms, and its marks are the means around their 10% and 90% points. Its count includes its share of the bonds, so a formally empty shell has one too.", "Energies are from the Fermi level, and states are counted down to −12 eV, or −17 for Pr 5d and P 3p. A shell may have gaps between its marks, so its centre is a mean and needn't be a level. Weight in a distant band can pull a mark far out, and the centre too.", "Densities of states are of both spins, and are converged to about 5%, except beside narrow peaks and in dips. Those at the Fermi level are averaged over about 0.1 eV, so beside a steep edge they take in its tail.", "The rest of the states lies in shells that aren't named, such as most elements' outer s, or in no orbital, as between the atoms. Most metals' empty p shells aren't projected on, so their neighbours' counts and shares take in part of that weight.", "The d shell of Pr is wide enough to take in part of the neighbours' states, so its weight in the filled states and at the Fermi level can be too high.", "The remaining notes are on the crystal's structure and ground state.", "Pr is calculated as trivalent, with its 4f electrons held in the core, so their moment and levels are left out. Its PAW file is pslibrary's, regenerated with an added f projector that was set by agreement with VASP."], "values": {"filled_shells": {"Pr 5d": {"electrons_per_atom": 2.5, "centre_eV": null, "lower_mark_eV": null, "upper_mark_eV": -0.6}, "Ni 3d": {"electrons_per_atom": 8.9, "centre_eV": -2.35, "lower_mark_eV": -4.4, "upper_mark_eV": -0.8}, "P 3p": {"electrons_per_atom": 3.7, "centre_eV": -4.84, "lower_mark_eV": -6.8, "upper_mark_eV": -1.8}}, "states_at_the_fermi_level_per_eV_per_atom": 0.34, "mean_states_per_eV_per_atom_in_ranges_from_the_fermi_level": {"−1.5 to 0 eV": 0.74, "−0.3 to 0 eV": 0.38, "0 to 0.3 eV": 0.29, "0 to 1.5 eV": 0.35}, "shares_at_the_fermi_level_percent": {"Ni 3d": 49, "P 3p": 24, "Pr 5d": 19, "the rest": 8}, "states_at_the_fermi_level_per_eV_per_atom_of_its_element": {"Pr 5d": 0.33, "Ni 3d": 0.42, "P 3p": 0.2}}, "structure": {"cell": {"a": 3.961, "c": 9.574}, "sites": [["Pr", "2a", 0, 0, 0], ["Ni", "4d", 0, 0.5, 0.25], ["P", "4e", 0, 0, 0.3682]], "relaxed_in": "r²SCAN", "starting_structure": "a calculated one from the Materials Project"}, "ground_state": {"method": "r²SCAN", "program": "our DFT code", "energy_above_hull_meV_per_atom": 1, "magnetic_order_without_4f_moments": "none"}, "notes_on_the_results": {"notes": ["Part of Pr 5d lies far down, among the s bands, which pull its lower mark down to −10.0 eV, and can pull its centre too, which comes out at −3.47 eV, so neither is given as a value.", "Within 1.5 eV of the Fermi level the density of states, per eV and atom and averaged over about 0.1 eV, is highest (1.67) at −0.85 eV. It stays above half of that from −1.03 to −0.63 eV. Within 1.5 eV of the Fermi level it is lowest (0.26) at +0.25 eV."]}, "run_times": {"this_property": ["Our DFT code, r²SCAN single point with density of states (5 atoms, 10×10×10 k-mesh, 18×18×18 k-mesh for the density of states): 31 s on 4 vCPUs (AMD EPYC)."]}}